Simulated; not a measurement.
{"formula": "Co4Ga3Al", "space_group": "P4/mmm", "property": "vacancy", "of": {"defect": "Al vacancy", "ends_as": "Co on Al's site beside a vacancy of Co", "charge": 0}, "method": {"name": "r²SCAN supercell, relaxed in a fixed cell", "program": "dft", "known_error": "In 25 pure metals the vacancy's energy was 0.3 eV from the measured one on average and up to 1.1 eV off; no alloy or metallic compound was checked, and of magnetic compounds only two oxides, whose O vacancies were 0.3 and 0.9 eV too high."}, "notes": ["It is in an antiferromagnetic supercell of 96 atoms that repeats every 10.4 Å.", "In the compound the chemical potential of Al is at most its element's, and wherever it is lower, the vacancy costs less by as much.", "The remaining notes are on the crystal's structure and ground state.", "r²SCAN can give a metal moments that are too large, or that the real one lacks, and can choose the wrong order."], "caution": "Some of these results are doubtful; see the notes after them.", "values": {"formation_energy_with_its_atom_put_in_its_element_eV": 2.36, "the_same_with_no_atom_moved_eV": 3.82, "element_as": "fcc Al (space group Fm-3m)", "change_of_net_moment_muB": 3.1}, "structure": {"cell": {"a": 2.872, "c": 11.195}, "sites": [["Co", "2g", 0, 0, 0.1257], ["Co", "2g", 0, 0, 0.3747], ["Ga", "1c", 0.5, 0.5, 0], ["Ga", "2h", 0.5, 0.5, 0.2513], ["Al", "1d", 0.5, 0.5, 0.5]], "relaxed_in": "r²SCAN", "starting_structure": "a calculated one from the Alexandria database"}, "ground_state": {"method": "r²SCAN", "program": "dft", "energy_above_hull_meV_per_atom": 0, "magnetic_order": "antiferromagnetic"}, "notes_on_the_results": {"notes": ["Those differ slightly, which adds to the error of any difference between the runs, and can by itself fail a check.", "Relaxing moves the nearest atoms: 8 Co by 0.01 to 2.38 Å inwards; 2 Ga by 0.03 Å inwards on average; 4 Al by 0.01 Å inwards on average. One Co atom moves into the empty site and leaves its own, so the defect is an antisite beside a vacancy of Co. The distances that shorten by 0.4 Å or more, to under 3.6 Å, are 2 Co–Co from 2.87 to 2.41 Å, 3 Co–Co from 4.03 to 2.47 Å, 1 Co–Co from 4.94 to 2.53 Å, 1 Co–Ga from 4.65 to 2.84 Å and 2 Al–Co from 4.75 to 2.92 Å.", "A learned potential (PET-OMat) gave DFT its first guess. It also pushed the atoms around this vacancy to look for other minima, and the lowest that it reached in that way led DFT to the form that counts. Such a search can miss a still lower one. Also relaxed: the same site from its first guess, 1.36 eV higher (its largest move is Ga's 0.08 Å). That comparison is only on the relaxation's coarser k-points."]}, "run_times": {"this_property": ["The learned potential PET-OMat, relaxations of a supercell with a vacancy (95 atoms, 1 defect position): 44 s on 16 vCPUs (Intel Xeon).", "r²SCAN relaxation in a fixed cell (95 atoms, 18 k-points, spin-polarised, 4 steps): 4.0 h on 16 vCPUs (Intel Xeon).", "r²SCAN relaxation in a fixed cell, 2 runs (18 k-points, spin-polarised, 4 steps): 6.1 min (96 atoms) and 6.8 min (95 atoms) on 16 vCPUs (Intel Xeon).", "r²SCAN single point, 2 runs (spin-polarised): 2.0 min (8 atoms, 1,800 k-points) and 7.7 min (95 atoms, 18 k-points) on 16 vCPUs (Intel Xeon).", "r²SCAN single point (8 atoms, 216 k-points, spin-polarised): 35 s on 4 vCPUs (Intel Xeon).", "r²SCAN single point (95 atoms, 150 k-points, spin-polarised): 59 min on 32 vCPUs (Intel Xeon).", "Together these used 102 vCPU-hours.", "Its runs, timed or not, include those on the perfect crystal, but not any shared ones behind its element's energy."]}}